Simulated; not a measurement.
{"formula": "Sn3N4", "space_group": "Fd-3m", "property": "relaxed structure and ground state", "method": {"name": "r²SCAN+D3", "program": "dft", "in_general": "The crystal is relaxed with density functional theory in a plane-wave PAW code, using r²SCAN+D3, with spin. That is r²SCAN, a meta-GGA functional, with the D3(BJ) correction for dispersion forces. DFT starts from a learned potential's guess (PET-MAD or PET-OMat) where that lies near the starting structure, and from the starting structure too where the guess goes far. A few collinear magnetic orders are tried wherever a moment survives, and the relaxation keeps the starting symmetry unless such an order lowers it. All this is at 0 K, for perfectly ordered crystals, without zero-point energy, spin–orbit coupling or a Hubbard U. D3 adds an attraction between pairs of atoms, whose strength goes by their elements and their numbers of neighbours. It is used with Becke–Johnson damping and without its three-body term. D4 has one, but its pair terms differ too, since they depend on charges and have other fitted numbers. In the binding between layers, chains or molecules, that difference outweighed the triples in about half of 38 crystals that we compared. For some elements the pairs' strength can change abruptly with the number of neighbours, which put steps of up to 75 meV per atom in the energies of their measured crystals as we scaled the cells. Such steps turned up with Cr, Mn, Fe, Co, Ni, Ge, Mo, Tc, Ru, Pd, In, Sn, W, Re, Tl and Pb, though seldom with some of them."}, "notes": ["The dispersion term of r²SCAN+D3 can change abruptly with an atom's number of neighbours. As we scaled measured crystals' cells, this put steps of up to 6 meV per atom in the energies of some with Sn. We didn't check this crystal or its elements' references for such a step. One could make its cell and energy wrong."], "values": {"volume_Å3_per_atom": 13.06, "density_g_per_cm3": 7.49, "formation_energy_eV_per_atom": 0.002, "band_gap_eV": 1.01, "least_direct_gap_eV": 1.01, "magnetic_order": "none"}, "structure": {"origin_choice": 2, "cell": {"a": 9.009}, "sites": [["Sn", "8a", 0.125, 0.125, 0.125], ["Sn", "16d", 0.5, 0.5, 0.5], ["N", "32e", 0.2589, 0.2589, 0.2589]], "relaxed_in": "r²SCAN+D3", "starting_structure": "a calculated one from the Materials Project", "before_relaxation": {"space_group": "Fd-3m", "origin_choice": 2, "cell": {"a": 9.048}, "sites": [["Sn", "8a", 0.125, 0.125, 0.125], ["Sn", "16d", 0.5, 0.5, 0.5], ["N", "32e", 0.259, 0.259, 0.259]]}}, "notes_on_the_results": {"notes": ["Relaxed Sn₃N₄: space group Fd-3m, 14 atoms in the primitive cell, 13.06 Å³ per atom, 7.49 g/cm³", "Neighbours: Sn1 has 4 N at 2.09 Å [SnN₄ tetrahedron]. Sn2 has 6 N at 2.18 Å [SnN₆ octahedron, angles 86 to 94°]. N has 4 Sn (1 at 2.09 and 3 at 2.18 Å). The shortest Sn–Sn distance is 3.19 Å.", "Formation energy: 0.002 eV per atom, from grey Sn (space group Fd-3m) and N₂ molecules.", "Magnetism: no moments survive from a start with parallel spins.", "Band gap (r²SCAN+D3): 1.01 eV, direct, at Γ."]}, "run_times": {"this_calculation": ["r²SCAN+D3 single point, 2 runs (14 atoms): 5 s (4×4×4 k-mesh, spin-polarised) and 5 s (6×6×6 k-mesh) on 4 vCPUs (AMD EPYC).", "r²SCAN+D3 relaxation (14 atoms, 5×5×5 k-mesh, 5 steps): 6 s on 4 vCPUs (AMD EPYC).", "r²SCAN+D3 single point with band energies, 2 runs (14 atoms, 4×4×4 k-mesh): 4 s (bands at 9 k-points) and 5 s (bands at 32 k-points) on 4 vCPUs (AMD EPYC).", "s-dftd3, D3 dispersion energies at several volumes (14 atoms): 2 s on 4 vCPUs (Intel Xeon).", "Together these used 1.8 vCPU-minutes."]}}